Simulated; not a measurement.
{"formula": "NiPSe3", "space_group": "C2/m", "property": "band gap and magnetic moments under pressure", "method": {"name": "r²SCAN+rVV10, from cells of slightly less and more volume with the shape and atoms relaxed, at 0 K", "program": "dft", "known_error": "In our tests of r²SCAN on nine mostly stiff crystals without moments, the gap's dE/d ln V was on average 1.0 eV from the measured one and its dE/dP 7 meV per GPa, though a soft crystal's error per GPa can be many times that, and those tests say nothing of a magnet's slopes."}, "notes": ["Its molecules, chains or layers are only weakly bound to one another, so the modulus, and any slope per GPa, is rough.", "The remaining notes are on the crystal's structure and ground state.", "Without a U, the gap in r²SCAN+rVV10 of a compound with moments on an open d shell can be several times too narrow.", "r²SCAN+rVV10 can choose the wrong magnetic order, or give one to a crystal that really has none."], "values": {"gap_slope_with_pressure_meV_per_GPa": -44.2, "gap_slope_with_log_volume_eV": 1.23, "least_direct_gap_slope_with_log_volume_eV": 1.58, "log_moment_slope_with_log_volume": 0.17, "hydrostatic_bulk_modulus_GPa": 27.8}, "structure": {"cell": {"a": 6.132, "b": 10.626, "c": 6.886, "beta": 106.75}, "sites": [["Ni", "4g", 0, 0.167, 0], ["P", "4i", 0.4456, 0, 0.8339], ["Se", "4i", 0.2284, 0, 0.2412], ["Se", "8j", 0.2465, 0.175, 0.7594]], "relaxed_in": "r²SCAN+rVV10", "starting_structure": "a calculated one from the Materials Project"}, "ground_state": {"method": "r²SCAN+rVV10", "program": "dft", "energy_above_hull_meV_per_atom": 0, "band_gap_eV": 1.22, "magnetic_order": "antiferromagnetic"}, "notes_on_the_results": {"notes": ["With 2% less and more volume (steps of 0.02 in ln V), and the shape and atoms relaxed, in the same magnetic order, the pressure changes by +0.62 and −0.50 GPa, which is a bulk modulus of 27.8 GPa. Each 1% of volume changes a by 0.14%, b by 0.13% and c by 0.69%, and the angles too.", "The r²SCAN+rVV10 gap changes by −26 meV when squeezed and by +23 meV when stretched, so dE/d ln V is 1.23 eV and dE/dP is −44.2 meV per GPa.", "The least direct gap changes by −33 meV when squeezed and by +30 meV when stretched, so its dE/d ln V is 1.58 eV and its dE/dP is −56.8 meV per GPa.", "The integral of the spin density's size, which is 0.37 μB per atom, changes by −0.36% when squeezed and by +0.32% when stretched, so d ln m/d ln V is 0.17."]}, "run_times": {"this_property": ["r²SCAN+rVV10 relaxation in a fixed cell, 9 runs (20 atoms, 90 k-points, spin-polarised): from 25 s (1 step) to 65 s (5 steps) on 16 vCPUs (AMD EPYC), summing to 7.2 min.", "r²SCAN+rVV10 single point with band energies, 3 runs (20 atoms, 90 k-points, spin-polarised): from 25 s (bands at 37 k-points) to 29 s (bands at 36 k-points) on 16 vCPUs (AMD EPYC), summing to 81 s.", "Together these used 2.3 vCPU-hours."]}}